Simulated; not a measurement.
{"formula": "K3V3O8", "space_group": "P-3m1", "property": "magnetic ground state among collinear orders", "method": {"name": "r²SCAN+U (U = 1 eV on V)", "program": "dft", "known_error": "On oxides and halides with a U in our tests, it told rightly whether a magnet has a net moment or is an antiferromagnet in 158 of 184, missed measured ordered moments by 0.3 μB on average, and gave an order to 10 of 11 that really have none. Its competing phases and elements may have used one too. Put on one zero, their energies agreed within 0.13 meV per atom in nine of ten, but about one magnetic run in fifty ended in another state."}, "notes": ["The moments are spins alone, and a site's is that within a sphere whose radius is about 0.4 of its atom's shortest bond.", "A label such as V1 counts that element's sites, in the structure's order.", "The measured crystal that matches it was made under high pressure, and may be only metastable at normal pressure.", "In our tests on oxides, the gap in r²SCAN with a U missed measured ones by 0.5 eV on average, and was about as often too wide as too narrow.", "The nearest spins form triangles, whose three spins can't all be opposed. So a non-collinear order, which this search leaves out, may be lower."], "caution": "Some of these results are doubtful; see the notes after them.", "structure": {"cell": {"a": 5.641, "c": 7.375}, "sites": [["K", "1a", 0, 0, 0], ["K", "2d", "1/3", "2/3", 0.3152], ["V", "1b", 0, 0, 0.5], ["V", "2d", "1/3", "2/3", 0.743], ["O", "2d", "1/3", "2/3", 0.9662], ["O", "6i", 0.1667, 0.8333, 0.6608]], "relaxed_in": "r²SCAN+U (U = 1 eV on V)", "starting_structure": "a measured one from the Crystallography Open Database"}, "values": {"magnetic_order": "antiferromagnetic", "kind_of_order_is_decided_in_this_method": true, "net_moment_μB_per_formula_unit": 0.0, "site_moments_μB": {"V1": [1.48, -1.48]}, "list_of_orders": [{"order": "the ground state's order (spins opposed in 2/3 of the V1–V1 pairs at 5.64 Å and all at 7.38 Å)", "energy_meV_per_magnetic_atom": -4.5}, {"order": "spins opposed in 2/3 of the V1–V1 pairs at 5.64 Å and none at 7.38 Å", "energy_meV_per_magnetic_atom": -4.4}, {"order": "spins opposed in none of the V1–V1 pairs at 5.64 Å and all at 7.38 Å", "energy_meV_per_magnetic_atom": -0.1}, {"order": "parallel spins", "energy_meV_per_magnetic_atom": 0}]}, "ground_state": {"method": "r²SCAN+U", "program": "dft", "energy_above_hull_meV_per_atom": 0}, "notes_on_the_results": {"notes": ["By their coarse meshes of k-points, the list's energies can be several meV off.", "Spins are opposed in 2/3 of the V1–V1 pairs at 5.64 Å and in all at 7.38 Å. The spins form alternating (011) layers, 4.1 Å apart.", "This is the lowest state found from five collinear starts. The list's distances and energies, per magnetic atom, are from rougher runs with fewer k-points, on the structure relaxed from parallel spins. With the full k-points, and relaxed only where that promised a gain, this state lies 4.5 meV per magnetic atom below parallel spins. Relaxing this order promised next to no gain, so its structure is the one to which the parallel start relaxed. The list leaves out the state without moments, which lies at +1482. The atoms that count as magnetic here are 1/3 of the V.", "The electrons with a U may settle in several states, and this is the lowest that a search found in this cell."]}}